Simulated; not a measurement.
{"material": "amorphous SiO₂/largely crystalline HfO₂ with an oxide layer of 75% Pb and 25% Sm", "family": "dipole layers between amorphous silica and largely crystalline hafnia", "design": {"dopant": "Pb", "codopant": "Sm", "share": 25}, "added_cations_1e14_per_cm2": {"Pb": 5.44, "Sm": 1.81}, "method": "Learned potentials made this structure. NEP89 quenched the two films, and PET-MAD relaxed them, and then, with every mass set to 25 u, melted the middle of the stack at 5000 K, held it at 3200 K for 4.5 ps, cooled it to 1400 K in 9 ps and then to 100 K, and relaxed it. r²SCAN in our DFT code at 500 eV (PAW, Γ point, dipole correction) then relaxed it for up to 12 steps, towards 0.12 eV/Å. Atoms tagged 0 stayed where the potentials put them, and those tagged 2 moved as one body. The undoped stacks' and crystalline oxides' values were calculated beforehand in our DFT code, with the same PAW files. A threshold shift is the vacuum step of a blank, which is the same stack with a layer of HfO₂, less this stack's. The learned potential is poor for open 4f shells, so it melted Y in place of Sm, and only the DFT relaxation tells the two apart. There Sm is trivalent, with its 4f electrons held in the core, so their levels are left out of the gap.", "check_against_measurements": "This method missed its check: for six elements, differences between mean shifts were 0.32 V off, where 0.25 was allowed and predicting no change gives 0.44. That supports a large change's direction, and not its size. The other quantities are unchecked. No measured shift was compared for Pb. No measured shift was compared for Sm.", "limits": "There is no silicon channel, gate metal or fixed charge, and the layer was put at the interface by hand. The potentials have no explicit long-range electrostatics. PET-MAD's energies favour large dipoles more than r²SCAN's do, so it probably exaggerates differences between layers. The slab's free faces can set its gap. The melt's height is fixed by an assumed volume for each oxide, which the added thickness mostly repeats.", "note": "This is one small glass. Its step scatters from glass to glass by 0.6 to 1.2 V, depending on the layer, so only the mean of many is a prediction. A state's shares are as our DFT code divides it among the atoms, and another division would give other shares.", "caution": "Some of these results are doubtful; see the notes after them.", "zero_of_the_shifts": "The blank only adds HfO₂ to HfO₂, which should shift nothing, yet its vacuum step lies 0.26 ± 0.05 V from that of the stack with no layer, for an unknown cause. So the zero of these shifts is unsure by about that much, and those from the blank were mostly more negative than the measured ones.", "threshold_shift_of_all_cells_V": {"mean": -0.701, "standard_error": 0.072, "cells": 126, "mean_from_the_stack_with_no_layer": -0.436}, "r2SCAN": {"vacuum_step_hafnia_less_silica_eV": -0.373, "slab_gap_eV": 3.508, "highest_filled_state_shares": {"O": 0.94, "Si": 0.0, "Hf": 0.04, "Sm": 0.0, "Pb": 0.02}, "lowest_empty_state_shares": {"O": 0.45, "Si": 0.02, "Hf": 0.06, "Sm": 0.02, "Pb": 0.45}, "threshold_shift_V": -1.302, "largest_force_left_eV_per_angstrom": 0.04, "dopants": {"Pb": {"effective_coordination_number": 3.88, "oxygen_bond_angstrom": 2.378, "share_of_its_oxygens_on_Si": 0.35, "share_of_its_oxygens_on_Hf": 0.71}, "Sm": {"effective_coordination_number": 5.43, "oxygen_bond_angstrom": 2.326, "share_of_its_oxygens_on_Si": 0.18, "share_of_its_oxygens_on_Hf": 0.82}}, "Si_O_Si_bridges": 45, "oxygens_on_one_Si": 6, "O_O_bonds": 0}, "structure_from_the_learned_potentials": {"cell_angstrom": [10.5, 10.5, 30.0], "elements": "O O O Si O O O Si Si Si O O O O Si O O O O O O O O O O Si Si O O O Si Si O Si O O Si O O O Si Si Si O Si O O Si O O O O O O O O Si O Si O O Si Si O Si O Si Si O Si O O O Hf O O Hf O O Hf O O O Hf O O Hf Hf Hf O O Hf Hf O O O Hf Hf O O O O O O O Hf O Hf Hf Hf O O O O O O O Hf O O Hf O O Hf O Hf O O O Hf Hf O Hf O O O O O O O O Hf Hf O O O Sm O Sm O Pb O Pb O Pb Pb Pb Pb O O O", "tags": "10011101101011011000001010011010111000100000101001110010001011000011011122122111111212222111221121222212211112121222111122112111111121211222212111111111111111111", "positions_angstrom": [[10.075, 2.102, 18.606], [8.244, 7.063, 5.31], [1.873, 1.411, 7.129], [3.639, 3.939, 12.458], [3.209, 5.548, 12.54], [2.512, 6.198, 10.225], [1.326, 9.439, 7.398], [6.648, 5.666, 11.004], [9.886, 2.699, 9.764], [7.905, 9.722, 8.605], [6.538, 1.302, 11.757], [9.821, 8.393, 6.588], [7.377, 6.623, 12.075], [0.344, 1.498, 13.304], [4.308, 3.884, 6.518], [2.258, 0.338, 11.996], [6.1, 2.738, 9.568], [9.495, 9.501, 8.935], [7.973, 9.884, 5.394], [5.726, 4.216, 5.795], [7.394, 2.097, 5.662], [3.8, 10.243, 7.623], [5.016, 3.488, 17.998], [7.485, 3.846, 7.711], [7.32, 5.768, 9.531], [7.238, 3.66, 6.098], [0.405, 1.994, 6.878], [0.642, 2.277, 10.72], [6.912, 4.107, 11.552], [1.698, 5.361, 7.865], [6.206, 10.256, 11.283], [2.68, 9.256, 8.246], [4.109, 3.746, 10.873], [3.124, 9.714, 11.199], [8.542, 2.131, 10.501], [7.784, 0.582, 7.724], [1.443, 4.853, 6.334], [3.001, 4.612, 5.824], [4.665, 3.749, 13.67], [8.394, 4.509, 5.32], [8.338, 4.94, 8.569], [3.43, 1.327, 7.518], [1.965, 6.646, 8.804], [0.536, 7.417, 8.861], [7.132, 7.831, 13.141], [4.382, 4.26, 8.122], [9.482, 4.269, 9.544], [0.031, 8.687, 7.991], [7.431, 8.528, 7.566], [2.365, 9.613, 9.786], [4.631, 10.228, 10.986], [8.652, 8.26, 13.541], [0.649, 3.451, 6.241], [0.347, 5.81, 5.531], [7.042, 9.832, 9.958], [4.195, 2.248, 6.431], [9.213, 5.822, 5.846], [9.158, 5.789, 7.473], [7.032, 2.598, 10.868], [9.852, 1.128, 5.998], [5.129, 6.3, 10.928], [1.367, 1.755, 12.106], [8.248, 0.815, 6.17], [3.086, 7.684, 8.185], [8.273, 8.459, 6.151], [10.147, 2.132, 8.274], [3.576, 6.604, 11.364], [4.567, 3.24, 9.407], [3.798, 1.894, 8.991], [9.535, 8.193, 14.892], [3.28, 8.17, 11.818], [6.517, 9.184, 12.457], [9.267, 1.009, 22.414], [5.344, 9.846, 23.115], [7.319, 6.882, 21.728], [4.07, 2.703, 24.313], [5.543, 6.166, 22.803], [8.634, 7.615, 16.142], [10.054, 5.808, 20.624], [2.698, 3.907, 20.688], [9.148, 4.616, 16.043], [7.161, 6.956, 18.554], [8.255, 9.248, 19.985], [2.963, 7.728, 24.059], [0.207, 7.066, 14.945], [1.175, 4.379, 22.62], [5.437, 2.633, 22.773], [7.897, 0.966, 23.951], [0.506, 6.375, 22.602], [0.924, 2.698, 20.832], [1.618, 6.111, 17.01], [7.156, 0.311, 20.346], [2.723, 4.382, 23.922], [3.524, 9.683, 24.508], [9.096, 3.778, 22.103], [2.879, 5.13, 19.122], [0.105, 2.577, 22.88], [1.21, 1.072, 19.428], [6.143, 8.114, 23.604], [6.992, 5.954, 24.3], [3.93, 4.286, 22.277], [6.458, 4.352, 22.396], [2.555, 2.674, 18.857], [8.857, 9.487, 23.913], [1.269, 8.324, 23.15], [10.049, 6.185, 16.829], [8.094, 2.01, 20.25], [3.054, 9.503, 17.755], [9.256, 3.609, 20.027], [8.118, 7.588, 23.474], [0.362, 10.176, 20.486], [9.266, 2.636, 24.432], [1.253, 0.122, 17.573], [1.592, 2.712, 24.485], [1.694, 6.137, 24.364], [1.247, 0.72, 22.944], [7.041, 9.877, 16.149], [4.264, 8.071, 20.241], [10.103, 9.681, 15.145], [4.555, 2.73, 20.653], [10.355, 9.816, 22.351], [3.997, 7.756, 22.401], [5.542, 9.478, 21.001], [5.941, 5.26, 18.77], [6.281, 0.023, 24.69], [4.426, 1.717, 18.954], [2.037, 6.149, 21.168], [9.111, 1.615, 15.995], [5.321, 5.81, 16.82], [1.229, 6.384, 19.327], [10.163, 3.08, 16.834], [9.599, 7.916, 21.942], [8.029, 4.28, 23.798], [2.838, 8.895, 15.887], [6.56, 0.905, 22.386], [10.478, 4.646, 18.333], [5.086, 6.262, 20.345], [6.791, 2.718, 24.281], [9.422, 6.012, 23.81], [3.947, 0.907, 22.437], [4.148, 5.994, 24.322], [8.528, 7.244, 20.079], [2.823, 1.102, 24.083], [6.207, 0.787, 18.679], [2.42, 8.073, 19.233], [3.136, 0.196, 19.527], [3.002, 4.188, 17.22], [4.804, 8.553, 18.316], [6.359, 7.922, 16.739], [3.994, 0.753, 17.01], [1.962, 0.773, 15.318], [6.267, 7.269, 14.387], [6.146, 1.284, 16.277], [10.037, 7.354, 18.531], [9.248, 10.185, 17.415], [8.872, 0.74, 13.935], [6.305, 4.886, 14.855], [2.5, 6.96, 15.032], [1.497, 2.998, 16.133], [7.68, 4.573, 19.345], [2.384, 2.925, 12.599]]}, "structure_after_r2SCAN": {"cell_angstrom": [10.5, 10.5, 30.0], "elements": "O O O Si O O O Si Si Si O O O O Si O O O O O O O O O O Si Si O O O Si Si O Si O O Si O O O Si Si Si O Si O O Si O O O O O O O O Si O Si O O Si Si O Si O Si Si O Si O O O Hf O O Hf O O Hf O O O Hf O O Hf Hf Hf O O Hf Hf O O O Hf Hf O O O O O O O Hf O Hf Hf Hf O O O O O O O Hf O O Hf O O Hf O Hf O O O Hf Hf O Hf O O O O O O O O Hf Hf O O O Sm O Sm O Pb O Pb O Pb Pb Pb Pb O O O", "tags": "10011101101011011000001010011010111000100000101001110010001011000011011122122111111212222111221121222212211112121222111122112111111121211222212111111111111111111", "positions_angstrom": [[10.287, 2.214, 18.47], [8.244, 7.063, 5.31], [1.873, 1.411, 7.129], [3.703, 3.957, 12.457], [3.229, 5.551, 12.519], [2.529, 6.202, 10.217], [1.326, 9.439, 7.398], [6.674, 5.7, 10.98], [9.902, 2.714, 9.764], [7.905, 9.722, 8.605], [6.534, 1.33, 11.735], [9.821, 8.393, 6.588], [7.467, 6.678, 11.975], [0.368, 1.59, 13.27], [4.308, 3.884, 6.518], [2.257, 0.35, 11.976], [6.117, 2.73, 9.546], [9.495, 9.501, 8.935], [7.973, 9.884, 5.394], [5.726, 4.216, 5.795], [7.394, 2.097, 5.662], [3.8, 10.243, 7.623], [5.276, 3.532, 17.904], [7.485, 3.846, 7.711], [7.308, 5.784, 9.488], [7.238, 3.66, 6.098], [0.405, 1.994, 6.878], [0.68, 2.316, 10.689], [6.934, 4.138, 11.514], [1.698, 5.361, 7.865], [6.218, 10.281, 11.278], [2.68, 9.256, 8.246], [4.16, 3.772, 10.861], [3.129, 9.726, 11.199], [8.557, 2.146, 10.494], [7.784, 0.582, 7.724], [1.443, 4.853, 6.334], [3.001, 4.612, 5.824], [4.729, 3.8, 13.666], [8.394, 4.509, 5.32], [8.338, 4.94, 8.569], [3.43, 1.327, 7.518], [1.965, 6.646, 8.804], [0.536, 7.417, 8.861], [7.261, 7.871, 13.067], [4.382, 4.26, 8.122], [9.488, 4.282, 9.536], [0.031, 8.687, 7.991], [7.431, 8.528, 7.566], [2.376, 9.619, 9.781], [4.64, 10.232, 10.997], [8.785, 8.312, 13.428], [0.649, 3.451, 6.241], [0.347, 5.81, 5.531], [7.031, 9.849, 9.94], [4.195, 2.248, 6.431], [9.213, 5.822, 5.846], [9.158, 5.789, 7.473], [7.044, 2.618, 10.854], [9.852, 1.128, 5.998], [5.154, 6.335, 10.936], [1.401, 1.792, 12.085], [8.248, 0.815, 6.17], [3.086, 7.684, 8.185], [8.273, 8.459, 6.151], [10.147, 2.132, 8.274], [3.592, 6.614, 11.358], [4.584, 3.236, 9.403], [3.798, 1.894, 8.991], [9.702, 8.308, 14.766], [3.28, 8.179, 11.806], [6.58, 9.219, 12.437], [9.491, 1.072, 22.306], [5.567, 9.909, 23.007], [7.55, 6.935, 21.619], [4.293, 2.766, 24.204], [5.766, 6.229, 22.694], [8.827, 7.746, 16.035], [10.27, 5.883, 20.503], [2.918, 4.021, 20.571], [9.291, 4.767, 15.915], [7.365, 7.0, 18.46], [8.453, 9.325, 19.896], [3.187, 7.792, 23.951], [0.404, 7.217, 14.822], [1.399, 4.442, 22.511], [5.66, 2.696, 22.664], [8.12, 1.029, 23.842], [0.729, 6.438, 22.494], [1.127, 2.793, 20.709], [1.802, 6.244, 16.891], [7.357, 0.389, 20.244], [2.946, 4.445, 23.814], [3.748, 9.746, 24.399], [9.321, 3.846, 21.992], [3.107, 5.227, 18.976], [0.328, 2.64, 22.771], [1.402, 1.184, 19.314], [6.366, 8.177, 23.496], [7.215, 6.017, 24.192], [4.153, 4.349, 22.168], [6.681, 4.415, 22.287], [2.778, 2.77, 18.762], [9.081, 9.55, 23.804], [1.492, 8.387, 23.041], [10.23, 6.319, 16.706], [8.339, 2.063, 20.141], [3.235, 9.59, 17.686], [9.478, 3.676, 19.921], [8.342, 7.651, 23.366], [0.569, 10.289, 20.379], [9.489, 2.699, 24.324], [1.421, 0.188, 17.46], [1.816, 2.775, 24.376], [1.917, 6.2, 24.255], [1.471, 0.783, 22.836], [7.244, 10.042, 15.976], [4.448, 8.126, 20.167], [10.234, 9.812, 15.002], [4.809, 2.815, 20.546], [10.578, 9.879, 22.243], [4.22, 7.819, 22.293], [5.746, 9.537, 20.891], [6.159, 5.315, 18.683], [6.504, 0.086, 24.582], [4.627, 1.799, 18.872], [2.262, 6.192, 21.035], [9.233, 1.744, 15.932], [5.503, 5.825, 16.707], [1.44, 6.464, 19.19], [10.308, 3.218, 16.708], [9.829, 7.982, 21.824], [8.253, 4.343, 23.689], [3.092, 8.985, 15.808], [6.784, 0.968, 22.278], [10.661, 4.764, 18.188], [5.297, 6.326, 20.251], [7.014, 2.782, 24.172], [9.645, 6.075, 23.702], [4.17, 0.97, 22.328], [4.372, 6.057, 24.213], [8.749, 7.327, 19.979], [3.046, 1.165, 23.975], [6.405, 0.847, 18.572], [2.605, 8.156, 19.143], [3.313, 0.29, 19.428], [3.258, 4.274, 17.009], [4.971, 8.644, 18.249], [6.505, 8.052, 16.628], [4.168, 0.853, 16.919], [2.086, 0.839, 15.236], [6.412, 7.289, 14.305], [6.29, 1.428, 16.174], [10.239, 7.459, 18.418], [9.423, 10.303, 17.334], [8.895, 0.837, 13.92], [6.515, 4.927, 14.808], [2.705, 7.081, 14.938], [1.615, 3.062, 15.991], [7.882, 4.6, 19.232], [2.462, 2.924, 12.561]]}, "notes_on_the_results": {"known_limit": "Where our DFT code holds a lanthanide's 4f shell in the core, it uses pslibrary's PAW files with an added f projector. That projector was set by agreement with VASP, so a repeat in VASP isn't wholly independent. "}, "run_times": ["melt and quench of 2 cells with the learned potential PET-MAD, 64 runs (161 atoms): 2,015 to 6,331 s each on 4 vCPUs (AMD EPYC, Intel Xeon).", "r²SCAN relaxation in our DFT code, 127 runs (161 atoms): 126 to 974 s each on 16 vCPUs (AMD EPYC, Intel Xeon).", "HSE06 single point in our DFT code, 4 runs (161 atoms): 677 to 1,255 s each on 16 vCPUs (AMD EPYC, Intel Xeon)."]}